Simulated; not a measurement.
{"formula": "BaSrGaSi", "space_group": "Amm2", "property": "Bader charges", "method": {"name": "r²SCAN, with Bader's analysis of the density", "program": "our DFT code", "known_error": "In our tests on over 100 crystals, our DFT code's and VASP's mean charges of an element differed by 0.01 e in the median, and by about 0.3 e at most, in perchlorates, where our DFT code's match a calculation with all the electrons."}, "notes": ["A Bader charge is not an oxidation state: in a salt it's usually smaller, and in an alloy it also counts how the atoms share the space.", "Our own script averages the atoms' charges, and gives any maximum of the density on a bond between two like atoms of a non-metal or metalloid to those atoms.", "Electrons between the atoms, as in an electride, count as an atom's unless the density has a maximum there."], "structure": {"cell": {"a": 4.268, "b": 4.823, "c": 12.428}, "sites": [["Ba", "2a", 0, 0, 0], ["Sr", "2b", 0.5, 0, 0.2768], ["Ga", "2a", 0, 0, 0.7055], ["Si", "2b", 0.5, 0, 0.5888]], "relaxed_in": "r²SCAN", "starting_structure": "a calculated one from the Alexandria database"}, "values": {"mean_charges_e": {"Ba": 1.14, "Sr": 1.31, "Ga": -1.03, "Si": -1.42}, "mean_basin_volumes_Å3": {"Ba": 31.5, "Sr": 23.6, "Ga": 35.6, "Si": 37.2}}, "ground_state": {"method": "r²SCAN", "program": "our DFT code", "energy_above_hull_meV_per_atom": 33, "magnetic_order": "none"}, "run_times": {"this_property": ["Our DFT code, r²SCAN single point with Bader charges (4 atoms, 1,760 k-points): 32 s on 4 vCPUs (AMD EPYC)."]}}